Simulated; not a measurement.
{"step": "ring-C6* → chain-C6*", "abbreviations": {"ring-C6": "a ring of bare carbon atoms, C6", "chain-C6": "a chain of bare carbon atoms, C6"}, "face": "NbSi₂(10-12)", "about": "Part of a survey of atoms and small clusters of C, B, Si and P, some with N or O, which a precursor or co-reactant might leave in the thermal atomic layer deposition of NbSi2 on itself. The slab was cut from the crystal at rev-vdW-DF2's lattice (a = 4.810, c = 6.607 Å), and is 7.6 Å thick, with its lowest 52% of atoms held and Si outermost. In rev-vdW-DF2 it had the lowest surface energy, by only 1 to 3%, of 24 endings of 6 low-index faces that aren't polar, each in its smallest cell, at chemical potentials midway between those of the film's equilibria with its two neighbouring solids. In rev-vdW-DF2's tests of this slab with Cl, CO and an adatom, a finer k-mesh than the energies' moved an energy of adsorption by up to 0.006 eV (0.5%), a wider cell (where the site was the same) by 0.01 eV (1.0%), and more held layers by 0.03 eV (2.5%), where the percentages are of those energies' mean size.", "method": "Plane-wave PAW DFT in our DFT code. rev-vdW-DF2 made the structures and vibrations, from starts that learned potentials proposed, and r²SCAN+rVV10, optB88-vdW and RPBE are single points on those structures. optB88-vdW is close kin to rev-vdW-DF2, so their agreement shows little, and RPBE has no dispersion, so it binds large fragments too weakly. A star marks what is adsorbed. Each fragment is alone in its cell on a clean face, where a film that grows is crowded and rough. Energies are electronic, with no zero-point energy unless they say so. The slab is Nb27Si60, with its lowest 45 atoms held, in a cell of 1.53 nm² by 22.5 Å, with a dipole correction. Its k-mesh is 2×2 shifted for structures and 3×3 shifted for energies, which are extrapolated from a Gaussian smearing of 0.2 eV. Each energy had a search for lower electronic states. rev-vdW-DF2's also tested for a magnet, and the other methods have spin only where it found one. Wavenumbers are with the slab held still, so by the reduced mass the stretch of a bond to one of its atoms is too low, by up to about half where that atom is much the lighter. Reactants and products are each at their lowest found, and apart, from runs that aren't among those timed here. Atoms count as bonded within 1.22 times the sum of their covalent radii plus 0.1 Å, and hollows of different stacking aren't told apart.", "search": "The learned potential PET-MAD began 18 scans and 40 guesses with the bonds half made, and refined the lowest, which it also tried at 24 other places. Another learned potential climbed from 32 copies of the lowest tops. DFT tried 2 of the lowest paths, and a lower one may exist. Moves between sites and conformers are taken to be faster than the step. One calculator jumped between all these structures, which is the likely cause of any warning on its trajectory's energy.", "known_errors": ["Against 15 barriers of small molecules on Ru, Rh, Ir and NiAl, derived from measurements (three are those of functionals that match molecular beams, one of them RPBE), the mean absolute error was 0.41 eV (46% of the mean size) in rev-vdW-DF2, 0.50 (55%) in r²SCAN+rVV10, 0.35 (39%) in optB88-vdW and 0.16 (18%) in RPBE. On average rev-vdW-DF2 put the 7 from the gas 0.56 eV (77%) too low, the 5 splittings on the surface 0.29 eV (31%) too low and the 3 recombinations 0.28 eV (22%) too high. In rev-vdW-DF2, 29 differences between them of over 0.2 eV (0.87 on average) were 58% off, and 86% had the right sign. So rev-vdW-DF2 missed our pass mark (0.2 eV and 25%, with differences under 50% off and 85% right in sign). RPBE met it. Trends between faces are barely tested. No measured case had a halogen, a precursor or a large ligand, or was on Mo or a silicide.", "No measured case had B, Si, P, a bare cluster or a C–C scission, and the error in an energy of formation grows with each atom.", "A random 162 steps were searched again on PET-MAD alone, about three times as hard and from another seed. In rev-vdW-DF2 its top was over 0.1 eV lower (about 14% of a typical barrier) in 24, and that much higher in 11. Only 10 of the lower ones were converged saddles that lead to the products, and those were at most 0.5 eV lower.", "As a test of the program alone, VASP made r²SCAN+rVV10 single points on the same structures for 1099 steps of smaller fragments without spin. Its barriers differed from our DFT code's by a mean 0.004 eV (0.6% of their mean size), and by at most 0.03."], "outcome": "The top is a saddle that was converged on DFT's forces, with a negative curvature along its mode. DFT relaxations from its two sides gave the structures before and after it. Those could stop at 0.05 eV/Å, so either may be a shelf and no true minimum.", "top_above_the_reactants_eV": {"rev-vdW-DF2": 0.48, "r²SCAN+rVV10": 0.47, "optB88-vdW": 0.5, "RPBE": 0.47, "range": "0.03 eV, 6% of their mean size (0.03 eV without RPBE)"}, "reaction_energy_eV": {"rev-vdW-DF2": -0.93, "r²SCAN+rVV10": -0.96, "optB88-vdW": -0.99, "RPBE": -0.87, "range": "0.12 eV, 13% of their mean size (0.06 eV without RPBE)", "signs": "agree"}, "rates": {"about": "By transition-state theory, at kT/h over the highest in free energy of the top and the two sides, with no tunnelling, diffusion or count of equivalent paths. Where two fragments meet, a constant is per site, and is to be multiplied by both coverages. The adsorbate's atoms vibrate harmonically on a rigid slab, with imaginary modes and those under 50 cm⁻¹ raised to that, which understates the entropy of what is loosely bound.", "°C": [200, 300, 400], "forward": {"rev-vdW-DF2_zero_point_change_to_the_top_eV": -0.06, "rev-vdW-DF2_prefactor_over_the_top_at_300_°C_per_s": "1.4e+13", "log10_rate_constant_per_s": {"rev-vdW-DF2": [8.6, 9.5, 10.1], "r²SCAN+rVV10": [8.7, 9.6, 10.2], "optB88-vdW": [8.4, 9.3, 10.0], "RPBE": [8.7, 9.5, 10.1], "range": [0.3, 0.3, 0.2], "range_without_RPBE": [0.3, 0.3, 0.2]}}, "backward": {"rev-vdW-DF2_zero_point_change_to_the_top_eV": -0.05, "rev-vdW-DF2_prefactor_over_the_top_at_300_°C_per_s": "2.1e+13", "log10_rate_constant_per_s": {"rev-vdW-DF2": [-1.3, 1.4, 3.2], "r²SCAN+rVV10": [-1.4, 1.2, 3.1], "optB88-vdW": [-2.1, 0.7, 2.6], "RPBE": [-0.5, 2.0, 3.7], "range": [1.6, 1.3, 1.1], "range_without_RPBE": [0.8, 0.7, 0.6]}}}, "in_rev-vdW-DF2": {"apart": {"ring-C6*": "C to 2 Nb; C to 2 Nb and 1 Si (×2); C to 1 Nb and 1 Si (×3)", "chain-C6*": "C to 2 Nb and 1 Si; C to 1 Nb and 1 Si (×4); C to 1 Nb and 2 Si"}, "along_the_path": {"before": {"eV_against_the_top_on_the_structures_mesh": -0.49, "parting_C3–C4_Å": 1.45, "bonded": "C to 1 Nb and 1 Si (×3); C to 2 Nb; C to 2 Nb and 1 Si (×2)"}, "top": {"eV_against_the_top_on_the_structures_mesh": 0.0, "parting_C3–C4_Å": 2.03, "bonded": "C to 1 Nb and 1 Si (×2); C to 2 Nb; C to 2 Nb and 1 Si (×3)"}, "after": {"eV_against_the_top_on_the_structures_mesh": -0.89, "parting_C3–C4_Å": 3.25, "bonded": "C to 1 Nb and 1 Si (×3); C to 2 Nb (×2); C to 2 Nb and 1 Si"}}, "at_the_top": {"bonds_to_the_slab_Å": {"C1–Si(s)": [1.9], "C1–Nb(s)": [2.27], "C2–Nb(s)": [2.29, 2.38], "C3–Si(s)": [1.85], "C3–Nb(s)": [2.4, 2.48], "C4–Si(s)": [1.92], "C4–Nb(s)": [2.48, 2.56], "C5–Si(s)": [2.27], "C5–Nb(s)": [2.34, 2.4], "C6–Si(s)": [1.87], "C6–Nb(s)": [2.3]}, "own_bonds_Å": {"C1–C2": 1.45, "C2–C3": 1.37, "C4–C5": 1.36, "C1–C6": 1.46, "C5–C6": 1.43}, "bader_charge_e": -4.03, "bader_charges_e": {"C1": -0.72, "C2": -0.37, "C3": -0.94, "C4": -0.8, "C5": -0.46, "C6": -0.74}, "work_function_eV": {"clean": 4.98, "with_it": 4.83}, "d_band_centre_of_the_bonded_atoms_when_clean_eV": 0.61, "largest_move_of_a_slab_atom_Å": 1.17, "wavenumbers_cm-1": "381i 259 302 333 341 409 442 472 536 551 600 656 830 960 1059 1138 1388 1438", "structure_Å": "C1 0.00 0.00 0.71; C2 -1.36 -0.37 0.39; C3 -1.87 -1.63 0.25; C4 -0.54 -3.13 0.57; C5 0.60 -2.48 0.90; C6 0.94 -1.09 0.98; Nb(s) 0.06 -1.32 -1.13; Si(s) 0.86 1.36 -0.31; Nb(s) -2.89 -0.10 -1.42; Si(s) -3.43 -2.60 -0.05; Nb(s) 1.41 -4.01 -0.67; Si(s) -1.09 -4.91 0.07; Si(s) 2.55 -1.57 0.17"}}, "doubts": ["Some of these results are doubtful; see the notes after them."], "notes_on_the_results": {"doubts": ["ring-C6* moves an atom of the slab by 1.19 Å, so it doesn't simply lie on the face as that was cut.", "The top moves an atom of the slab by 1.17 Å, so it doesn't simply lie on the face as that was cut."]}, "run_times": ["a search for a fragment's poses with the learned potential PET-MAD (93 atoms): 1,277 s on 16 vCPUs (Intel Xeon).", "a search for a step's saddles with the learned potential PET-MAD (93 atoms): 1,325 s on 16 vCPUs (Intel Xeon).", "rev-vdW-DF2 search for a saddle and its ends in our DFT code, with the learned potential PET-MAD choosing the steps (93 atoms): 591 s on 16 vCPUs (AMD EPYC).", "rev-vdW-DF2 relaxation of a slab in our DFT code (87 atoms): 33 s on 16 vCPUs (AMD EPYC).", "rev-vdW-DF2 single point on a slab in our DFT code, with a search for lower electronic states, 3 runs (87 to 93 atoms): 16 to 222 s each on 16 vCPUs (AMD EPYC, Intel Xeon).", "r²SCAN+rVV10 single point on a slab in our DFT code, with a search for lower electronic states, 2 runs (87 to 93 atoms): 107 to 126 s each on 16 vCPUs (AMD EPYC).", "optB88-vdW single point on a slab in our DFT code, with a search for lower electronic states, 2 runs (87 to 93 atoms): 36 to 79 s each on 16 vCPUs (AMD EPYC, Intel Xeon).", "RPBE single point on a slab in our DFT code, with a search for lower electronic states, 2 runs (87 to 93 atoms): 31 to 53 s each on 16 vCPUs (AMD EPYC, Intel Xeon).", "searches for saddles and their ends with a learned potential, and not DFT (93 atoms): 15 s on one shared H100.", "rev-vdW-DF2 force constants of an adsorbate by finite differences in our DFT code (93 atoms): 1,398 s on 16 vCPUs (Intel Xeon)."]}